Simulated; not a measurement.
{"series": "Ions by the loss of X from IrX, in the gas", "what_changes": "the ligand X", "about": "These values are gathered from the members' own records, and the series may have further members that aren't given here. A pair of members is compared in the methods that have both. The methods disagree on it if two put it in opposite orders, each by more than any stated margin, and it's otherwise too close to tell if one is within that margin. Signs are counted likewise. A percentage is null where the mean size is within the margin. Agreement between methods doesn't show that they're right.", "quantities": [{"quantity": "the threshold at 0 K of dissociative attachment, with the electron on what is lost, in eV", "methods_and_checks": ["A threshold is the least energy that an electron has to bring for the parts at rest, with no barrier or resonance calculated, and a negative one means that the step gives out energy. Single points in PySCF, in a triple-zeta basis with diffuse functions (quadruple zeta for CCSD(T)), on ωB97X-D3(BJ) structures, with a shared spin–orbit shift and, unless the value is vertical, zero-point energy. A member may never have been made. Each ion has the lowest form that any start reached. Other isomers weren't searched for, and may lie lower. Thresholds of attachment aren't checked against measurements."], "members": [{"member": "e⁻ + IrCp → Ir + Cp⁻ (X = Cp)", "note": "The spin–orbit shift, which is only rough for a transition metal's ions, is 0.36 eV for this value.", "ωB97M-V": 1.12, "PBE0-D3(BJ)": 1.18, "r²SCAN-D4": 1.35, "B2GP-PLYP-D3(BJ)": 1.25, "CCSD(T)": 1.22}, {"member": "e⁻ + Ir(MeCp) → Ir + MeCp⁻ (X = MeCp, methylcyclopentadienyl)", "note": "The spin–orbit shift, which is only rough for a transition metal's ions, is 0.37 eV for this value.", "ωB97M-V": 1.22, "PBE0-D3(BJ)": 1.3, "r²SCAN-D4": 1.49, "B2GP-PLYP-D3(BJ)": 1.39, "CCSD(T)": 1.35}, {"member": "e⁻ + Ir(EtCp) → Ir + EtCp⁻ (X = EtCp, ethylcyclopentadienyl)", "note": "The spin–orbit shift, which is only rough for a transition metal's ions, is 0.36 eV for this value.", "ωB97M-V": 1.24, "PBE0-D3(BJ)": 1.31, "r²SCAN-D4": 1.49, "B2GP-PLYP-D3(BJ)": 1.42, "CCSD(T)": 1.37}, {"member": "e⁻ + Ir(C5Me5) → Ir + C5Me5⁻ (X = C5Me5, pentamethylcyclopentadienyl)", "note": "The methods disagree on the spin of Ir(C5Me5): the singlet is lower in B2GP-PLYP-D3(BJ), by up to 0.15 eV. The relaxed Ir(C5Me5) is taken as the triplet in every method. The spin–orbit shift, which is only rough for a transition metal's ions, is 0.30 eV for this value.", "ωB97M-V": 1.71, "PBE0-D3(BJ)": 1.81, "r²SCAN-D4": 2.06, "B2GP-PLYP-D3(BJ)": 2.05}, {"member": "e⁻ + Ir(allyl) → Ir + allyl⁻ (X = allyl, allyl)", "note": "ωB97M-V is 0.37 eV from CCSD(T) for this value, so the main value is unsure. The spin–orbit shift, which is only rough for a transition metal's ions, is 0.53 eV for this value.", "ωB97M-V": 2.43, "PBE0-D3(BJ)": 2.6, "r²SCAN-D4": 2.74, "B2GP-PLYP-D3(BJ)": 2.89, "CCSD(T)": 2.8}, {"member": "e⁻ + IrH → Ir + H⁻ (X = H)", "note": "The spin–orbit shift, which is only rough for a transition metal's ions, is 0.21 eV for this value.", "ωB97M-V": 2.27, "PBE0-D3(BJ)": 2.38, "r²SCAN-D4": 2.45, "B2GP-PLYP-D3(BJ)": 2.44, "CCSD(T)": 2.34}, {"member": "e⁻ + IrMe → Ir + CH3⁻ (X = Me)", "ωB97M-V": 2.79, "PBE0-D3(BJ)": 2.84, "r²SCAN-D4": 3.01, "B2GP-PLYP-D3(BJ)": 2.9, "CCSD(T)": 2.81}, {"member": "e⁻ + Ir(SiH3) → Ir + SiH3⁻ (X = SiH3, silyl)", "ωB97M-V": 1.59, "PBE0-D3(BJ)": 1.71, "r²SCAN-D4": 1.87, "B2GP-PLYP-D3(BJ)": 1.89, "CCSD(T)": 1.71}, {"member": "e⁻ + IrF → Ir + F⁻ (X = F)", "note": "The spin–orbit shift, which is only rough for a transition metal's ions, is 0.18 eV for this value.", "ωB97M-V": 0.84, "PBE0-D3(BJ)": 0.72, "r²SCAN-D4": 1.03, "B2GP-PLYP-D3(BJ)": 0.64, "CCSD(T)": 0.68}, {"member": "e⁻ + IrCl → Ir + Cl⁻ (X = Cl)", "ωB97M-V": 0.02, "PBE0-D3(BJ)": -0.03, "r²SCAN-D4": 0.14, "B2GP-PLYP-D3(BJ)": -0.05, "CCSD(T)": -0.07}, {"member": "e⁻ + IrBr → Ir + Br⁻ (X = Br)", "ωB97M-V": -0.18, "PBE0-D3(BJ)": -0.23, "r²SCAN-D4": -0.09, "B2GP-PLYP-D3(BJ)": -0.21, "CCSD(T)": -0.27}, {"member": "e⁻ + IrI → Ir + I⁻ (X = I)", "ωB97M-V": -0.35, "PBE0-D3(BJ)": -0.37, "r²SCAN-D4": -0.25, "B2GP-PLYP-D3(BJ)": -0.3, "CCSD(T)": -0.38}, {"member": "e⁻ + Ir(NH2) → Ir + NH2⁻ (X = NH2, amido)", "ωB97M-V": 2.44, "PBE0-D3(BJ)": 2.5, "r²SCAN-D4": 2.67, "B2GP-PLYP-D3(BJ)": 2.46, "CCSD(T)": 2.38}, {"member": "e⁻ + Ir(NMe2) → Ir + NMe2⁻ (X = NMe2, dimethylamido)", "ωB97M-V": 2.27, "PBE0-D3(BJ)": 2.32, "r²SCAN-D4": 2.53, "B2GP-PLYP-D3(BJ)": 2.48, "CCSD(T)": 2.38}, {"member": "e⁻ + Ir(OH) → Ir + OH⁻ (X = OH, hydroxo)", "ωB97M-V": 1.65, "PBE0-D3(BJ)": 1.64, "r²SCAN-D4": 1.88, "B2GP-PLYP-D3(BJ)": 1.57, "CCSD(T)": 1.58}, {"member": "e⁻ + Ir(OMe) → Ir + OCH3⁻ (X = OMe, methoxo)", "ωB97M-V": 1.33, "PBE0-D3(BJ)": 1.29, "r²SCAN-D4": 1.59, "B2GP-PLYP-D3(BJ)": 1.36, "CCSD(T)": 1.36}, {"member": "e⁻ + Ir(O2CH) → Ir + O2CH⁻ (X = O2CH, formato)", "note": "The singlet of Ir(O2CH) lies too close to its triplet to be sure of its spin.", "ωB97M-V": -0.18, "PBE0-D3(BJ)": -0.35, "r²SCAN-D4": -0.14, "B2GP-PLYP-D3(BJ)": -0.34, "CCSD(T)": -0.28}, {"member": "e⁻ + Ir(OAc) → Ir + OAc⁻ (X = OAc, acetato)", "note": "The singlet of Ir(OAc) lies too close to its triplet to be sure of its spin.", "ωB97M-V": 0.04, "PBE0-D3(BJ)": -0.1, "r²SCAN-D4": 0.12, "B2GP-PLYP-D3(BJ)": -0.1, "CCSD(T)": -0.06}, {"member": "e⁻ + Ir(acac) → Ir + acac⁻ (X = acac, acetylacetonato)", "note": "The spin–orbit shift, which is only rough for a transition metal's ions, is 0.36 eV for this value.", "ωB97M-V": 0.38, "PBE0-D3(BJ)": 0.46, "r²SCAN-D4": 0.73, "B2GP-PLYP-D3(BJ)": 0.56, "CCSD(T)": 0.55}, {"member": "e⁻ + Ir(hfac) → Ir + hfac⁻ (X = hfac, hexafluoroacetylacetonato)", "note": "The spin–orbit shift, which is only rough for a transition metal's ions, is 0.36 eV for this value.", "ωB97M-V": -0.65, "PBE0-D3(BJ)": -0.54, "r²SCAN-D4": -0.27, "B2GP-PLYP-D3(BJ)": -0.44}, {"member": "e⁻ + Ir(thd) → Ir + thd⁻ (X = thd, 2,2,6,6-tetramethyl-3,5-heptanedionato)", "note": "The spin–orbit shift, which is only rough for a transition metal's ions, is 0.36 eV for this value.", "ωB97M-V": 0.39, "PBE0-D3(BJ)": 0.47, "r²SCAN-D4": 0.72, "B2GP-PLYP-D3(BJ)": 0.61}, {"member": "e⁻ + Ir(Me-amd) → Ir + Me-amd⁻ (X = Me-amd, N,N'-dimethylacetamidinato)", "note": "The spin–orbit shift, which is only rough for a transition metal's ions, is 0.36 eV for this value.", "ωB97M-V": 1.24, "PBE0-D3(BJ)": 1.35, "r²SCAN-D4": 1.45, "B2GP-PLYP-D3(BJ)": 1.51, "CCSD(T)": 1.43}, {"member": "e⁻ + Ir(iPr-amd) → Ir + iPr-amd⁻ (X = iPr-amd, N,N'-diisopropylacetamidinato)", "note": "The spin–orbit shift, which is only rough for a transition metal's ions, is 0.34 eV for this value.", "ωB97M-V": 1.2, "PBE0-D3(BJ)": 1.3, "r²SCAN-D4": 1.41, "B2GP-PLYP-D3(BJ)": 1.51}, {"member": "e⁻ + Ir(dmae) → Ir + dmae⁻ (X = dmae, 2-dimethylaminoethoxo)", "ωB97M-V": 1.61, "PBE0-D3(BJ)": 1.56, "r²SCAN-D4": 1.74, "B2GP-PLYP-D3(BJ)": 1.83, "CCSD(T)": 1.82}], "agreement": {"margin": 0.05, "all methods": {"on_each_member's_sign": {"agree": 22, "disagree": 2}, "on_each_pair's_order": {"agree": 252, "disagree": 9, "too_close_to_tell": 15}}, "PBE0-D3(BJ) against ωB97M-V": {"on_each_member's_sign": {"agree": 22, "disagree": 0, "too_close_to_tell": 2}, "on_each_pair's_order": {"agree": 257, "disagree": 2, "too_close_to_tell": 17}, "mean_difference": 0.0292, "mean_absolute_difference_as_percent_of_the_mean_size": 6.9, "mean_absolute_difference_in_changes_between_members_as_percent_of_their_mean_size": 8.9}, "r²SCAN-D4 against ωB97M-V": {"on_each_member's_sign": {"agree": 22, "disagree": 0, "too_close_to_tell": 2}, "on_each_pair's_order": {"agree": 261, "disagree": 0, "too_close_to_tell": 15}, "mean_difference": 0.221, "mean_absolute_difference_as_percent_of_the_mean_size": 18.2, "mean_absolute_difference_in_changes_between_members_as_percent_of_their_mean_size": 9.3}, "B2GP-PLYP-D3(BJ) against ωB97M-V": {"on_each_member's_sign": {"agree": 22, "disagree": 0, "too_close_to_tell": 2}, "on_each_pair's_order": {"agree": 253, "disagree": 4, "too_close_to_tell": 19}, "mean_difference": 0.121, "mean_absolute_difference_as_percent_of_the_mean_size": 14.6, "mean_absolute_difference_in_changes_between_members_as_percent_of_their_mean_size": 17.3}, "CCSD(T) against ωB97M-V": {"on_each_member's_sign": {"agree": 18, "disagree": 0, "too_close_to_tell": 2}, "on_each_pair's_order": {"agree": 174, "disagree": 2, "too_close_to_tell": 14}, "mean_difference": 0.0475, "mean_absolute_difference_as_percent_of_the_mean_size": 9.3, "mean_absolute_difference_in_changes_between_members_as_percent_of_their_mean_size": 13.6}}}, {"quantity": "the threshold at 0 K of dissociative ionisation, in eV", "methods_and_checks": ["A threshold is the least energy that an electron has to bring for the parts at rest, with no barrier or resonance calculated, and a negative one means that the step gives out energy. Single points in PySCF, in a triple-zeta basis with diffuse functions (quadruple zeta for CCSD(T)), on ωB97X-D3(BJ) structures, with a shared spin–orbit shift and, unless the value is vertical, zero-point energy. A member may never have been made. Each ion has the lowest form that any start reached. Other isomers weren't searched for, and may lie lower. The check that follows covers only the members that are marked as within it. On 16 measured thresholds of dissociative ionisation (of halomethanes, three hydrides and three carbonyls), ωB97M-V is off by a mean of 0.25 eV (2.1%), which passes the limit of 3% that was set beforehand, as do its trends."], "members": [{"member": "e⁻ + IrCp → Ir⁺ + Cp + 2 e⁻ (X = Cp)", "note": "The methods disagree on the spin of Ir⁺: the triplet is lower in ωB97M-V, by up to 0.13 eV. The relaxed Ir⁺ is taken as the quintet in every method. CCSD(T) is unsure, since its triples move it by 0.71 eV for this value.", "ωB97M-V": 11.77, "PBE0-D3(BJ)": 11.77, "r²SCAN-D4": 11.88, "B2GP-PLYP-D3(BJ)": 11.89, "CCSD(T)": 11.7}, {"member": "e⁻ + Ir(MeCp) → Ir⁺ + MeCp + 2 e⁻ (X = MeCp, methylcyclopentadienyl)", "note": "The methods disagree on the spin of Ir⁺: the triplet is lower in ωB97M-V, by up to 0.13 eV. The relaxed Ir⁺ is taken as the quintet in every method. CCSD(T) is unsure, since its triples move it by 0.72 eV for this value. Its own record has more doubts.", "ωB97M-V": 11.69, "PBE0-D3(BJ)": 11.7, "r²SCAN-D4": 11.84, "B2GP-PLYP-D3(BJ)": 11.86, "CCSD(T)": 11.68}, {"member": "e⁻ + Ir(EtCp) → Ir⁺ + EtCp + 2 e⁻ (X = EtCp, ethylcyclopentadienyl)", "note": "The methods disagree on the spin of Ir⁺: the triplet is lower in ωB97M-V, by up to 0.13 eV. The relaxed Ir⁺ is taken as the quintet in every method. CCSD(T) is unsure, since its triples move it by 0.74 eV for this value. Its own record has more doubts.", "ωB97M-V": 11.77, "PBE0-D3(BJ)": 11.78, "r²SCAN-D4": 11.91, "B2GP-PLYP-D3(BJ)": 11.96, "CCSD(T)": 11.77}, {"member": "e⁻ + Ir(C5Me5) → Ir⁺ + C5Me5 + 2 e⁻ (X = C5Me5, pentamethylcyclopentadienyl)", "note": "The methods disagree on the spin of Ir(C5Me5): the singlet is lower in B2GP-PLYP-D3(BJ), by up to 0.15 eV. The relaxed Ir(C5Me5) is taken as the triplet in every method. The methods disagree on the spin of Ir⁺: the triplet is lower in ωB97M-V, by up to 0.13 eV. The relaxed Ir⁺ is taken as the quintet in every method.", "ωB97M-V": 11.83, "PBE0-D3(BJ)": 11.86, "r²SCAN-D4": 12.05, "B2GP-PLYP-D3(BJ)": 12.18}, {"member": "e⁻ + Ir(allyl) → Ir⁺ + allyl + 2 e⁻ (X = allyl, allyl)", "note": "The methods disagree on the spin of Ir⁺: the triplet is lower in ωB97M-V, by up to 0.13 eV. The relaxed Ir⁺ is taken as the quintet in every method. CCSD(T) is unsure, since its triples move it by 0.81 eV for this value. Its own record has more doubts.", "ωB97M-V": 11.77, "PBE0-D3(BJ)": 11.86, "r²SCAN-D4": 11.92, "B2GP-PLYP-D3(BJ)": 12.17, "CCSD(T)": 11.94}, {"member": "e⁻ + IrH → Ir⁺ + H + 2 e⁻ (X = H)", "note": "The methods disagree on the spin of Ir⁺: the triplet is lower in ωB97M-V, by up to 0.13 eV. The relaxed Ir⁺ is taken as the quintet in every method. The spin–orbit shift, which is only rough for a transition metal's ions, is 0.15 eV for this value.", "ωB97M-V": 11.89, "PBE0-D3(BJ)": 11.82, "r²SCAN-D4": 11.97, "B2GP-PLYP-D3(BJ)": 11.76, "CCSD(T)": 11.73}, {"member": "e⁻ + IrMe → Ir⁺ + CH3 + 2 e⁻ (X = Me)", "note": "The methods disagree on the spin of Ir⁺: the triplet is lower in ωB97M-V, by up to 0.13 eV. The relaxed Ir⁺ is taken as the quintet in every method.", "ωB97M-V": 11.71, "PBE0-D3(BJ)": 11.62, "r²SCAN-D4": 11.72, "B2GP-PLYP-D3(BJ)": 11.66, "CCSD(T)": 11.54}, {"member": "e⁻ + Ir(SiH3) → Ir⁺ + SiH3 + 2 e⁻ (X = SiH3, silyl)", "note": "The methods disagree on the spin of Ir⁺: the triplet is lower in ωB97M-V, by up to 0.13 eV. The relaxed Ir⁺ is taken as the quintet in every method.", "ωB97M-V": 11.9, "PBE0-D3(BJ)": 11.88, "r²SCAN-D4": 11.98, "B2GP-PLYP-D3(BJ)": 11.94, "CCSD(T)": 11.76}, {"member": "e⁻ + IrF → Ir⁺ + F + 2 e⁻ (X = F)", "note": "The methods disagree on the spin of Ir⁺: the triplet is lower in ωB97M-V, by up to 0.13 eV. The relaxed Ir⁺ is taken as the quintet in every method. The spin–orbit shift, which is only rough for a transition metal's ions, is 0.23 eV for this value.", "ωB97M-V": 13.04, "PBE0-D3(BJ)": 12.8, "r²SCAN-D4": 13.16, "B2GP-PLYP-D3(BJ)": 12.8, "CCSD(T)": 12.69}, {"member": "e⁻ + IrCl → Ir⁺ + Cl + 2 e⁻ (X = Cl)", "note": "The methods disagree on the spin of Ir⁺: the triplet is lower in ωB97M-V, by up to 0.13 eV. The relaxed Ir⁺ is taken as the quintet in every method.", "ωB97M-V": 12.47, "PBE0-D3(BJ)": 12.35, "r²SCAN-D4": 12.55, "B2GP-PLYP-D3(BJ)": 12.27, "CCSD(T)": 12.12}, {"member": "e⁻ + IrBr → Ir⁺ + Br + 2 e⁻ (X = Br)", "note": "The methods disagree on the spin of Ir⁺: the triplet is lower in ωB97M-V, by up to 0.13 eV. The relaxed Ir⁺ is taken as the quintet in every method. The spin–orbit shift, which is only rough for a transition metal's ions, is 0.10 eV for this value.", "ωB97M-V": 11.91, "PBE0-D3(BJ)": 11.89, "r²SCAN-D4": 12.08, "B2GP-PLYP-D3(BJ)": 11.83, "CCSD(T)": 11.66}, {"member": "e⁻ + IrI → Ir⁺ + I + 2 e⁻ (X = I)", "note": "The methods disagree on the spin of Ir⁺: the triplet is lower in ωB97M-V, by up to 0.13 eV. The relaxed Ir⁺ is taken as the quintet in every method. The spin–orbit shift, which is only rough for a transition metal's ions, is 0.26 eV for this value.", "ωB97M-V": 11.44, "PBE0-D3(BJ)": 11.46, "r²SCAN-D4": 11.6, "B2GP-PLYP-D3(BJ)": 11.42, "CCSD(T)": 11.23}, {"member": "e⁻ + Ir(NH2) → Ir⁺ + NH2 + 2 e⁻ (X = NH2, amido)", "note": "The methods disagree on the spin of Ir⁺: the triplet is lower in ωB97M-V, by up to 0.13 eV. The relaxed Ir⁺ is taken as the quintet in every method.", "ωB97M-V": 11.97, "PBE0-D3(BJ)": 11.89, "r²SCAN-D4": 12.04, "B2GP-PLYP-D3(BJ)": 11.92, "CCSD(T)": 11.78}, {"member": "e⁻ + Ir(NMe2) → Ir⁺ + NMe2 + 2 e⁻ (X = NMe2, dimethylamido)", "note": "The methods disagree on the spin of Ir⁺: the triplet is lower in ωB97M-V, by up to 0.13 eV. The relaxed Ir⁺ is taken as the quintet in every method. CCSD(T) is unsure, since its triples move it by 0.61 eV for this value.", "ωB97M-V": 11.6, "PBE0-D3(BJ)": 11.58, "r²SCAN-D4": 11.78, "B2GP-PLYP-D3(BJ)": 11.75, "CCSD(T)": 11.56}, {"member": "e⁻ + Ir(OH) → Ir⁺ + OH + 2 e⁻ (X = OH, hydroxo)", "note": "The methods disagree on the spin of Ir⁺: the triplet is lower in ωB97M-V, by up to 0.13 eV. The relaxed Ir⁺ is taken as the quintet in every method.", "ωB97M-V": 12.22, "PBE0-D3(BJ)": 12.08, "r²SCAN-D4": 12.34, "B2GP-PLYP-D3(BJ)": 12.12, "CCSD(T)": 12.02}, {"member": "e⁻ + Ir(OMe) → Ir⁺ + OCH3 + 2 e⁻ (X = OMe, methoxo)", "note": "The methods disagree on the spin of Ir⁺: the triplet is lower in ωB97M-V, by up to 0.13 eV. The relaxed Ir⁺ is taken as the quintet in every method.", "ωB97M-V": 11.65, "PBE0-D3(BJ)": 11.53, "r²SCAN-D4": 11.81, "B2GP-PLYP-D3(BJ)": 11.67, "CCSD(T)": 11.57}, {"member": "e⁻ + Ir(O2CH) → Ir⁺ + O2CH + 2 e⁻ (X = O2CH, formato)", "note": "The methods disagree on the spin of Ir⁺: the triplet is lower in ωB97M-V, by up to 0.13 eV. The relaxed Ir⁺ is taken as the quintet in every method. The singlet of Ir(O2CH) lies too close to its triplet to be sure of its spin.", "ωB97M-V": 12.18, "PBE0-D3(BJ)": 11.85, "r²SCAN-D4": 11.9, "B2GP-PLYP-D3(BJ)": 12.08, "CCSD(T)": 11.97}, {"member": "e⁻ + Ir(OAc) → Ir⁺ + OAc + 2 e⁻ (X = OAc, acetato)", "note": "The methods disagree on the spin of Ir⁺: the triplet is lower in ωB97M-V, by up to 0.13 eV. The relaxed Ir⁺ is taken as the quintet in every method. The singlet of Ir(OAc) lies too close to its triplet to be sure of its spin.", "ωB97M-V": 12.13, "PBE0-D3(BJ)": 11.78, "r²SCAN-D4": 11.82, "B2GP-PLYP-D3(BJ)": 11.87, "CCSD(T)": 11.86}, {"member": "e⁻ + Ir(acac) → Ir⁺ + acac + 2 e⁻ (X = acac, acetylacetonato)", "note": "The methods disagree on the spin of Ir⁺: the triplet is lower in ωB97M-V, by up to 0.13 eV. The relaxed Ir⁺ is taken as the quintet in every method. CCSD(T) is unsure, since its triples move it by 0.82 eV for this value. Its own record has more doubts.", "ωB97M-V": 11.96, "PBE0-D3(BJ)": 12.0, "r²SCAN-D4": 12.27, "B2GP-PLYP-D3(BJ)": 12.18, "CCSD(T)": 11.97}, {"member": "e⁻ + Ir(hfac) → Ir⁺ + hfac + 2 e⁻ (X = hfac, hexafluoroacetylacetonato)", "note": "The methods disagree on the spin of Ir⁺: the triplet is lower in ωB97M-V, by up to 0.13 eV. The relaxed Ir⁺ is taken as the quintet in every method. The spin–orbit shift, which is only rough for a transition metal's ions, is 0.30 eV for this value.", "ωB97M-V": 12.21, "PBE0-D3(BJ)": 12.3, "r²SCAN-D4": 12.59, "B2GP-PLYP-D3(BJ)": 12.54}, {"member": "e⁻ + Ir(thd) → Ir⁺ + thd + 2 e⁻ (X = thd, 2,2,6,6-tetramethyl-3,5-heptanedionato)", "note": "The methods disagree on the spin of Ir⁺: the triplet is lower in ωB97M-V, by up to 0.13 eV. The relaxed Ir⁺ is taken as the quintet in every method.", "ωB97M-V": 12.06, "PBE0-D3(BJ)": 12.11, "r²SCAN-D4": 12.37, "B2GP-PLYP-D3(BJ)": 12.31}, {"member": "e⁻ + Ir(Me-amd) → Ir⁺ + Me-amd + 2 e⁻ (X = Me-amd, N,N'-dimethylacetamidinato)", "note": "The methods disagree on the spin of Ir⁺: the triplet is lower in ωB97M-V, by up to 0.13 eV. The relaxed Ir⁺ is taken as the quintet in every method. CCSD(T) is unsure, since its triples move it by 0.76 eV for this value.", "ωB97M-V": 11.78, "PBE0-D3(BJ)": 11.78, "r²SCAN-D4": 11.86, "B2GP-PLYP-D3(BJ)": 12.1, "CCSD(T)": 11.85}, {"member": "e⁻ + Ir(iPr-amd) → Ir⁺ + iPr-amd + 2 e⁻ (X = iPr-amd, N,N'-diisopropylacetamidinato)", "note": "The methods disagree on the spin of Ir⁺: the triplet is lower in ωB97M-V, by up to 0.13 eV. The relaxed Ir⁺ is taken as the quintet in every method.", "ωB97M-V": 11.96, "PBE0-D3(BJ)": 11.94, "r²SCAN-D4": 12.04, "B2GP-PLYP-D3(BJ)": 12.3}, {"member": "e⁻ + Ir(dmae) → Ir⁺ + dmae + 2 e⁻ (X = dmae, 2-dimethylaminoethoxo)", "note": "The methods disagree on the spin of Ir⁺: the triplet is lower in ωB97M-V, by up to 0.13 eV. The relaxed Ir⁺ is taken as the quintet in every method. CCSD(T) is unsure, since its triples move it by 0.72 eV for this value.", "ωB97M-V": 12.21, "PBE0-D3(BJ)": 11.98, "r²SCAN-D4": 12.09, "B2GP-PLYP-D3(BJ)": 12.46, "CCSD(T)": 12.33}], "agreement": {"margin": 0.05, "all methods": {"on_each_member's_sign": {"agree": 24, "disagree": 0}, "on_each_pair's_order": {"agree": 172, "disagree": 52, "too_close_to_tell": 52}}, "PBE0-D3(BJ) against ωB97M-V": {"on_each_member's_sign": {"agree": 24, "disagree": 0}, "on_each_pair's_order": {"agree": 210, "disagree": 12, "too_close_to_tell": 54}, "mean_difference": -0.0629, "mean_absolute_difference_as_percent_of_the_mean_size": 0.8, "mean_absolute_difference_in_changes_between_members_as_percent_of_their_mean_size": 38.0}, "r²SCAN-D4 against ωB97M-V": {"on_each_member's_sign": {"agree": 24, "disagree": 0}, "on_each_pair's_order": {"agree": 204, "disagree": 25, "too_close_to_tell": 47}, "mean_difference": 0.102, "mean_absolute_difference_as_percent_of_the_mean_size": 1.3, "mean_absolute_difference_in_changes_between_members_as_percent_of_their_mean_size": 47.1}, "B2GP-PLYP-D3(BJ) against ωB97M-V": {"on_each_member's_sign": {"agree": 24, "disagree": 0}, "on_each_pair's_order": {"agree": 192, "disagree": 37, "too_close_to_tell": 47}, "mean_difference": 0.08, "mean_absolute_difference_as_percent_of_the_mean_size": 1.5, "mean_absolute_difference_in_changes_between_members_as_percent_of_their_mean_size": 68.2}, "CCSD(T) against ωB97M-V": {"on_each_member's_sign": {"agree": 20, "disagree": 0}, "on_each_pair's_order": {"agree": 143, "disagree": 12, "too_close_to_tell": 35}, "mean_difference": -0.117, "mean_absolute_difference_as_percent_of_the_mean_size": 1.3, "mean_absolute_difference_in_changes_between_members_as_percent_of_their_mean_size": 45.3}}}, {"quantity": "the threshold at 0 K of dissociative attachment, with the electron on what remains, in eV", "methods_and_checks": ["A threshold is the least energy that an electron has to bring for the parts at rest, with no barrier or resonance calculated, and a negative one means that the step gives out energy. Single points in PySCF, in a triple-zeta basis with diffuse functions (quadruple zeta for CCSD(T)), on ωB97X-D3(BJ) structures, with a shared spin–orbit shift and, unless the value is vertical, zero-point energy. A member may never have been made. Each ion has the lowest form that any start reached. Other isomers weren't searched for, and may lie lower. Thresholds of attachment aren't checked against measurements."], "members": [{"member": "e⁻ + IrCp → Ir⁻ + Cp (X = Cp)", "ωB97M-V": 1.51, "PBE0-D3(BJ)": 1.5, "r²SCAN-D4": 1.45, "B2GP-PLYP-D3(BJ)": 1.58, "CCSD(T)": 1.37}, {"member": "e⁻ + Ir(MeCp) → Ir⁻ + MeCp (X = MeCp, methylcyclopentadienyl)", "ωB97M-V": 1.43, "PBE0-D3(BJ)": 1.43, "r²SCAN-D4": 1.4, "B2GP-PLYP-D3(BJ)": 1.54, "CCSD(T)": 1.35}, {"member": "e⁻ + Ir(EtCp) → Ir⁻ + EtCp (X = EtCp, ethylcyclopentadienyl)", "ωB97M-V": 1.51, "PBE0-D3(BJ)": 1.51, "r²SCAN-D4": 1.48, "B2GP-PLYP-D3(BJ)": 1.65, "CCSD(T)": 1.45}, {"member": "e⁻ + Ir(C5Me5) → Ir⁻ + C5Me5 (X = C5Me5, pentamethylcyclopentadienyl)", "note": "The methods disagree on the spin of Ir(C5Me5): the singlet is lower in B2GP-PLYP-D3(BJ), by up to 0.15 eV. The relaxed Ir(C5Me5) is taken as the triplet in every method.", "ωB97M-V": 1.58, "PBE0-D3(BJ)": 1.6, "r²SCAN-D4": 1.62, "B2GP-PLYP-D3(BJ)": 1.87}, {"member": "e⁻ + Ir(allyl) → Ir⁻ + allyl (X = allyl, allyl)", "note": "The spin–orbit shift, which is only rough for a transition metal's ions, is 0.31 eV for this value.", "ωB97M-V": 1.52, "PBE0-D3(BJ)": 1.59, "r²SCAN-D4": 1.48, "B2GP-PLYP-D3(BJ)": 1.86, "CCSD(T)": 1.62}, {"member": "e⁻ + IrH → Ir⁻ + H (X = H)", "ωB97M-V": 1.63, "PBE0-D3(BJ)": 1.55, "r²SCAN-D4": 1.54, "B2GP-PLYP-D3(BJ)": 1.45, "CCSD(T)": 1.4}, {"member": "e⁻ + IrMe → Ir⁻ + CH3 (X = Me)", "ωB97M-V": 1.45, "PBE0-D3(BJ)": 1.35, "r²SCAN-D4": 1.29, "B2GP-PLYP-D3(BJ)": 1.35, "CCSD(T)": 1.21}, {"member": "e⁻ + Ir(SiH3) → Ir⁻ + SiH3 (X = SiH3, silyl)", "ωB97M-V": 1.64, "PBE0-D3(BJ)": 1.61, "r²SCAN-D4": 1.55, "B2GP-PLYP-D3(BJ)": 1.63, "CCSD(T)": 1.43}, {"member": "e⁻ + IrF → Ir⁻ + F (X = F)", "note": "ωB97M-V is 0.41 eV from CCSD(T) for this value, so the main value is unsure. The spin–orbit shift, which is only rough for a transition metal's ions, is 0.40 eV for this value.", "ωB97M-V": 2.78, "PBE0-D3(BJ)": 2.53, "r²SCAN-D4": 2.73, "B2GP-PLYP-D3(BJ)": 2.49, "CCSD(T)": 2.37}, {"member": "e⁻ + IrCl → Ir⁻ + Cl (X = Cl)", "note": "ωB97M-V is 0.41 eV from CCSD(T) for this value, so the main value is unsure. The spin–orbit shift, which is only rough for a transition metal's ions, is 0.20 eV for this value.", "ωB97M-V": 2.21, "PBE0-D3(BJ)": 2.08, "r²SCAN-D4": 2.12, "B2GP-PLYP-D3(BJ)": 1.96, "CCSD(T)": 1.8}, {"member": "e⁻ + IrBr → Ir⁻ + Br (X = Br)", "ωB97M-V": 1.65, "PBE0-D3(BJ)": 1.62, "r²SCAN-D4": 1.65, "B2GP-PLYP-D3(BJ)": 1.52, "CCSD(T)": 1.33}, {"member": "e⁻ + IrI → Ir⁻ + I (X = I)", "ωB97M-V": 1.18, "PBE0-D3(BJ)": 1.19, "r²SCAN-D4": 1.17, "B2GP-PLYP-D3(BJ)": 1.11, "CCSD(T)": 0.91}, {"member": "e⁻ + Ir(NH2) → Ir⁻ + NH2 (X = NH2, amido)", "ωB97M-V": 1.71, "PBE0-D3(BJ)": 1.63, "r²SCAN-D4": 1.61, "B2GP-PLYP-D3(BJ)": 1.6, "CCSD(T)": 1.45}, {"member": "e⁻ + Ir(NMe2) → Ir⁻ + NMe2 (X = NMe2, dimethylamido)", "ωB97M-V": 1.34, "PBE0-D3(BJ)": 1.31, "r²SCAN-D4": 1.34, "B2GP-PLYP-D3(BJ)": 1.44, "CCSD(T)": 1.23}, {"member": "e⁻ + Ir(OH) → Ir⁻ + OH (X = OH, hydroxo)", "ωB97M-V": 1.96, "PBE0-D3(BJ)": 1.81, "r²SCAN-D4": 1.91, "B2GP-PLYP-D3(BJ)": 1.81, "CCSD(T)": 1.7}, {"member": "e⁻ + Ir(OMe) → Ir⁻ + OCH3 (X = OMe, methoxo)", "ωB97M-V": 1.39, "PBE0-D3(BJ)": 1.26, "r²SCAN-D4": 1.38, "B2GP-PLYP-D3(BJ)": 1.36, "CCSD(T)": 1.25}, {"member": "e⁻ + Ir(O2CH) → Ir⁻ + O2CH (X = O2CH, formato)", "note": "The singlet of Ir(O2CH) lies too close to its triplet to be sure of its spin.", "ωB97M-V": 1.92, "PBE0-D3(BJ)": 1.58, "r²SCAN-D4": 1.47, "B2GP-PLYP-D3(BJ)": 1.77, "CCSD(T)": 1.64}, {"member": "e⁻ + Ir(OAc) → Ir⁻ + OAc (X = OAc, acetato)", "note": "The singlet of Ir(OAc) lies too close to its triplet to be sure of its spin.", "ωB97M-V": 1.88, "PBE0-D3(BJ)": 1.51, "r²SCAN-D4": 1.39, "B2GP-PLYP-D3(BJ)": 1.56, "CCSD(T)": 1.54}, {"member": "e⁻ + Ir(acac) → Ir⁻ + acac (X = acac, acetylacetonato)", "ωB97M-V": 1.7, "PBE0-D3(BJ)": 1.73, "r²SCAN-D4": 1.84, "B2GP-PLYP-D3(BJ)": 1.87, "CCSD(T)": 1.64}, {"member": "e⁻ + Ir(hfac) → Ir⁻ + hfac (X = hfac, hexafluoroacetylacetonato)", "ωB97M-V": 1.95, "PBE0-D3(BJ)": 2.03, "r²SCAN-D4": 2.15, "B2GP-PLYP-D3(BJ)": 2.23}, {"member": "e⁻ + Ir(thd) → Ir⁻ + thd (X = thd, 2,2,6,6-tetramethyl-3,5-heptanedionato)", "ωB97M-V": 1.81, "PBE0-D3(BJ)": 1.84, "r²SCAN-D4": 1.93, "B2GP-PLYP-D3(BJ)": 2.0}, {"member": "e⁻ + Ir(Me-amd) → Ir⁻ + Me-amd (X = Me-amd, N,N'-dimethylacetamidinato)", "ωB97M-V": 1.53, "PBE0-D3(BJ)": 1.51, "r²SCAN-D4": 1.43, "B2GP-PLYP-D3(BJ)": 1.79, "CCSD(T)": 1.53}, {"member": "e⁻ + Ir(iPr-amd) → Ir⁻ + iPr-amd (X = iPr-amd, N,N'-diisopropylacetamidinato)", "ωB97M-V": 1.7, "PBE0-D3(BJ)": 1.67, "r²SCAN-D4": 1.61, "B2GP-PLYP-D3(BJ)": 1.99}, {"member": "e⁻ + Ir(dmae) → Ir⁻ + dmae (X = dmae, 2-dimethylaminoethoxo)", "ωB97M-V": 1.95, "PBE0-D3(BJ)": 1.71, "r²SCAN-D4": 1.66, "B2GP-PLYP-D3(BJ)": 2.15, "CCSD(T)": 2.0}], "agreement": {"margin": 0.05, "all methods": {"on_each_member's_sign": {"agree": 24, "disagree": 0}, "on_each_pair's_order": {"agree": 172, "disagree": 51, "too_close_to_tell": 53}}, "PBE0-D3(BJ) against ωB97M-V": {"on_each_member's_sign": {"agree": 24, "disagree": 0}, "on_each_pair's_order": {"agree": 210, "disagree": 12, "too_close_to_tell": 54}, "mean_difference": -0.0742, "mean_absolute_difference_as_percent_of_the_mean_size": 5.5, "mean_absolute_difference_in_changes_between_members_as_percent_of_their_mean_size": 37.7}, "r²SCAN-D4 against ωB97M-V": {"on_each_member's_sign": {"agree": 24, "disagree": 0}, "on_each_pair's_order": {"agree": 205, "disagree": 23, "too_close_to_tell": 48}, "mean_difference": -0.0721, "mean_absolute_difference_as_percent_of_the_mean_size": 6.7, "mean_absolute_difference_in_changes_between_members_as_percent_of_their_mean_size": 46.3}, "B2GP-PLYP-D3(BJ) against ωB97M-V": {"on_each_member's_sign": {"agree": 24, "disagree": 0}, "on_each_pair's_order": {"agree": 192, "disagree": 36, "too_close_to_tell": 48}, "mean_difference": 0.0271, "mean_absolute_difference_as_percent_of_the_mean_size": 10.3, "mean_absolute_difference_in_changes_between_members_as_percent_of_their_mean_size": 67.7}, "CCSD(T) against ωB97M-V": {"on_each_member's_sign": {"agree": 20, "disagree": 0}, "on_each_pair's_order": {"agree": 144, "disagree": 12, "too_close_to_tell": 34}, "mean_difference": -0.183, "mean_absolute_difference_as_percent_of_the_mean_size": 11.7, "mean_absolute_difference_in_changes_between_members_as_percent_of_their_mean_size": 44.8}}}]}